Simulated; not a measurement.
{"kind": "the pinning of a ferroelectric domain wall by a point defect", "material": "Hf₀.₅Zr₀.₅O₂ (ordered, in planes that alternate along c)", "phase": "the polar orthorhombic phase (Pca2₁), with its long axis a, its polar and spacer layers of oxygen stacked along b, and its polar axis c. Its non-polar parent is taken as the cubic fluorite", "condition": "on its own relaxed lattice", "wall": "180° wall on (110), with the tetragonal pattern reversed and the polar layers in register", "domains": "B is A under the operation (a,b,−c) about a cation's site of the cubic fluorite. The tetragonal pattern is the oxygen columns' alternating shift along a.", "route": "As the wall moves, the threefold oxygens pass through the cations' plane, into the next tetrahedron along c.", "defect": "Y in place of Hf paired with a vacancy of O, with a charge of +1", "site": "at (0, 0, 0) and (0.25, −0.25, 0.25) of the non-polar parent's cell. The oxygen's site has 3 cation neighbours in A and 3 in B", "method": "Plane-wave PAW DFT at 0 K, with no applied field and no zero-point energy, in our DFT code, whose builds are named with the runs below. The main method is r²SCAN+rVV10, on whose forces the structures were relaxed. The periodic cell has 216 sites and two walls, and is 33 Å long. Its vectors are held at the clean cell's, midway through a step. The defect repeats every 8.9 Å along the wall, one to 74 Å², and every energy is for that area. A uniform background balances its charge, with no correction. Its images make a charged sheet, whose field can attract a wall that is more polarisable than a domain. One wall was put at 4 places, 3.6 Å apart. At each, the defect began on its own site, wherever the switching had carried that, and its diffusion wasn't searched. Deep in a domain the defect lies 10.0 Å or more from either wall. Each time DFT relaxed it, the learned potential PET-MAD then relaxed 11 shaken copies, and DFT tried the lowest other forms that it found, and those from the wall's other places, if any. PET-MAD also relaxed up to 26 starts each time with one nearby oxygen moved by about 1 Å. DFT tried up to three low forms from those, and any like forms from the other places, short of a hop, which lowered 1 of the 6 structures, by up to 0.13 eV. Switching carries one part of the defect along, and a wall that leaves it behind wasn't calculated. A wall's stated distance leaves out any slide or lean of under a fifth of a step. At its lowest place, the host's moves and any empty site count from a clean cell whose wall lies only about there, which can shift them by 0.1 Å or more. A climbing elastic band joins each place to the next. It began on the clean wall's path, and on another too where PET-MAD found a lower one from other orders of the moving rows. The values in r²SCAN, PBEsol, LDA and HSE06 are single points on the main method's structures, stretched to each one's own lattice, which tend to agree better than separate relaxations would. Our DFT code's energies are on a shifted 2×2×1 k-mesh, at a cutoff of 540 eV (510 in HSE06). Its search for lower electronic states was on for each of those points, which were closed shells, without spin.", "numerical_checks": "For 55 cases in AlN, GaN and ZnO, a cell of 1.5 or 2 times the area, with longer columns, changed 54 bindings by 0.012 eV on average (7% of their mean size, and 0.15 eV at most, though some under 0.04 eV rose by half or more), and one by 0.22 eV, or 46% (GaN's N vacancy with a charge of +3, which took another form in the wider cell). But the barrier through the defect, less the clean wall's, fell in 46 of the 47 that have one, on average by about 100% of its mean size, and in nine enough to change its sign. For three defects in PbTiO₃, at 2.25 times the area, those two changes were 27% and 87%. For six at HfO₂'s Pbca wall, at twice the area, they were 7% and 104%, and for a charged vacancy the second changed sign. At another of HfO₂'s (010) walls three bindings fell by 8 to 38%, most for a charged vacancy that had held the wall partway through a step. So barriers, and such bindings, hold only for the cell that is named. Other walls of fluorites, and the niobates, hadn't been compared so. In 16 cases VASP's bindings on the same structures differed by 4% on average. Three times as many shaken copies changed none of 15 defects in AlN, HfO₂ and PbTiO₃ by over 1 meV, but shakes can miss a lower form altogether. Only fluorites can have had such starts, and the method says if they did. ", "series": ["The 180° wall on (110), with the tetragonal pattern reversed and the polar layers in register, moving so that the threefold oxygens pass through the cations' plane, into the next tetrahedron along c, in Hf₀.₅Zr₀.₅O₂ (ordered, in planes that alternate along c), on its own relaxed lattice, with a defect at (0, 0, 0) and (0.25, −0.25, 0.25) of the non-polar parent's cell, in a supercell of 216 sites, changing the defect", "The 180° wall on (110), with the tetragonal pattern reversed and the polar layers in register, moving so that the threefold oxygens pass through the cations' plane, into the next tetrahedron along c, with Y in place of a cation paired with a vacancy of O, with a charge of +1, at (0, 0, 0) and (0.25, −0.25, 0.25) of the non-polar parent's cell, in a supercell of 216 sites, changing the crystal"], "lab_check": "No measured wall energy, barrier or binding energy was found for HfO₂ or ZrO₂, so these values are unchecked. Of the first twelve 180° walls calculated in Hf₀.₅Zr₀.₅O₂, the main method's lowest is the one that is locally Pbca, which is the one that has been imaged (PMC8814215). That is a weak test, since earlier calculations agree. A preprint's line scans find more La at two of HfO₂'s walls than in the domains (arXiv:2603.15041), and our mark, set beforehand, was that La paired with a vacancy binds by over 0.05 eV at more than half of the walls. It does so at four of the six that were calculated, one of them by only 0.07 eV, and the other two give no binding, since the vacancy hops. That too is weak, as it tests only a sign, and our rule for telling a hop was settled after those runs.", "doubts": ["Some of these results are doubtful; see the notes after them."], "frame": "The wall lies in the xy plane, with the domain A above it and B below, and a step moves it upwards, so that B grows. From the non-polar parent, A's cations are shifted against its anions towards +x, and B's towards −x, and at a 90° wall both towards +z as well. A row is a line of atoms along x.", "meanings": "The binding energy is how far the lowest of the wall's places lies below the defect deep in the domain that it prefers. It's about zero or negative for a defect that repels the wall. It's counted from the named site, and another may be far lower even in a domain. The highest climb is the largest rise from any place to a later one as the wall passes, where steps beyond those calculated are taken to have the clean barrier.", "binding_energy_eV": {"r²SCAN+rVV10": 0.982, "r²SCAN": 1.016, "PBEsol": 0.918, "LDA": 0.914, "HSE06": 1.094}, "energy_deep_in_B_less_that_deep_in_A_eV": {"r²SCAN+rVV10": 0.0, "r²SCAN": 0.0, "PBEsol": 0.0, "LDA": 0.0, "HSE06": 0.0}, "clean_wall's_barrier_eV": {"r²SCAN+rVV10": 0.245, "r²SCAN": 0.262, "PBEsol": 0.256, "LDA": 0.257, "HSE06": 0.283}, "barrier_of_the_step_through_the_defect_upwards_and_downwards_eV": {"r²SCAN+rVV10": [0.215, 1.078], "r²SCAN": [0.204, 1.12], "PBEsol": [0.222, 1.036], "LDA": [0.265, 1.055], "HSE06": [0.23, 1.238]}, "highest_climb_to_pass_the_defect_upwards_and_downwards_eV": {"r²SCAN+rVV10": [1.227, 1.227], "r²SCAN": [1.278, 1.278], "PBEsol": [1.174, 1.174], "LDA": [1.17, 1.171], "HSE06": [1.378, 1.378]}, "agreement": "The methods agree on the sign of the defect's binding energy to the wall, and span 16% of the largest value. The methods agree on the sign of the barrier of the step through the defect, as the mean of its two directions, less the clean wall's, and span 17% of the largest value. The methods agree on the sign of the highest climb to pass the defect, in the harder direction, less the clean wall's barrier, and span 17% of the largest value.", "as_the_wall_passes": {"states": ["defect deep in A", "wall 6.4 Å below the pair's middle", "top of band 1", "wall 3.6 Å below the pair's middle", "top of band 2", "wall 0.9 Å above the pair's middle", "top of band 3", "wall 4.5 Å above the pair's middle", "defect deep in B"], "energies_eV": {"r²SCAN+rVV10": [0.0, -0.063, 0.111, -0.119, 0.096, -0.982, 0.181, -0.013, 0.0], "r²SCAN": [0.0, -0.067, 0.131, -0.101, 0.104, -1.017, 0.188, -0.03, 0.0], "PBEsol": [0.0, -0.059, 0.13, -0.104, 0.117, -0.919, 0.197, -0.019, 0.0], "LDA": [0.0, -0.054, 0.129, -0.124, 0.141, -0.914, 0.217, -0.001, 0.0], "HSE06": [0.0, -0.066, 0.157, -0.087, 0.143, -1.095, 0.218, -0.037, 0.0]}}, "in_r²SCAN+rVV10": {"clean_wall_energy_mJ_per_m2": 163, "single_domain": {"lattice_Å": {"a": 5.251, "b": 5.039, "c": 5.063}, "change_of_polarisation_as_the_wall_passes_by_Berry_phases_µC_per_cm2": 134.4}, "deep_in_A": {"Y in place of Hf": {"distances_to_the_nearest_counter_ions_Å": [2.13, 2.13, 2.22, 2.25, 2.28, 2.33, 2.99, 3.48], "Bader_charge": 2.22}, "a vacancy of O": {"distances_of_the_nearest_counter_ions_from_the_empty_site_Å": [2.32, 2.33, 2.38, 3.26]}, "from_the_first_part_to_the_second_Å": [0.81, 2.09, 0.61], "furthest_move_of_a_host_atom": "O, by 0.30 Å"}, "deep_in_B": {"Y in place of Hf": {"distances_to_the_nearest_counter_ions_Å": [2.13, 2.13, 2.22, 2.25, 2.28, 2.33, 2.98, 3.48], "Bader_charge": 2.22}, "a vacancy of O": {"distances_of_the_nearest_counter_ions_from_the_empty_site_Å": [2.32, 2.33, 2.38, 3.26]}, "from_the_first_part_to_the_second_Å": [-0.81, 2.09, 0.61], "furthest_move_of_a_host_atom": "O, by 0.30 Å"}, "at_the_lowest_of_the_wall's_places": {"Y in place of Hf": {"distances_to_the_nearest_counter_ions_Å": [2.14, 2.18, 2.22, 2.24, 2.29, 2.32, 2.8, 3.45], "Bader_charge": 2.24}, "a vacancy of O": {"distances_of_the_nearest_counter_ions_from_the_empty_site_Å": [2.2, 2.22, 2.5, 3.2]}, "from_the_first_part_to_the_second_Å": [-0.48, 2.02, 0.77], "furthest_move_of_a_host_atom": "O, by 0.58 Å"}}, "from_the_last_filled_level_to_the_first_empty_one_on_the_k-mesh_deep_in_A_deep_in_B_and_at_the_lowest_place_eV": {"about": "The charged sheet bends the bands across this cell, which can narrow these by 1 eV or more, and in a squat cell its images can widen them. So they're neither the crystal's gap nor a lone defect's level.", "r²SCAN+rVV10": [3.59, 3.6, 4.35], "HSE06": [4.69, 4.7, 5.43], "with_the_walls_and_no_defect": {"r²SCAN+rVV10": 4.6, "HSE06": 5.71}}, "structure_in_r²SCAN+rVV10": {"about": "The atoms within 3.9 Å of the first-named part of the defect at the lowest of the wall's places, in Å from it.", "atoms": ["Y 0.000 0.000 0.000", "O -0.911 0.844 -1.743", "O 1.168 -1.831 -0.188", "O -1.449 -1.671 -0.146", "O 1.595 1.572 -0.073", "O -1.379 0.165 1.823", "O 1.200 -0.107 1.986", "O 1.535 -0.166 -2.338", "Zr 2.374 -1.809 1.610", "Hf -0.303 -3.426 0.025", "O -3.252 1.145 -0.164", "O -0.851 -1.668 -2.942", "Zr 2.301 1.791 -2.028", "Zr 2.553 1.731 1.763", "Zr -2.696 -1.735 1.604", "O 0.588 -3.022 1.903", "Hf -0.110 0.360 3.602", "Hf -0.232 0.168 -3.614", "Zr 2.306 -2.058 -1.932", "Zr -2.731 1.726 1.802", "Zr -2.745 1.767 -2.054", "Zr -2.707 -1.979 -1.940"]}, "notes_on_the_results": {"doubts": ["The clean barrier in this cell is 20% above that of the same wall in its narrowest cell, for equal areas.", "Band 3 has more humps than its images resolve, so a lower form or path may have been missed."]}, "run_times": ["r²SCAN+rVV10 relaxation of the unit cell in our DFT code, with starts or steps proposed by the learned potential PET-MAD, and its Berry phases (12 atoms): 55 s on 8 vCPUs (AMD EPYC).", "r²SCAN+rVV10 relaxations and elastic bands of a clean wall in our DFT code, with starts or steps proposed by the learned potential PET-MAD and a rough term for long-range fields (108 atoms): 1,569 s on 16 vCPUs (AMD EPYC).", "r²SCAN+rVV10 single points in our DFT code, with a search for lower electronic states, 3 runs (108 to 216 atoms): 423 to 2,347 s each on 16 vCPUs (AMD EPYC, Intel Xeon).", "r²SCAN+rVV10 relaxations and elastic bands of the clean wall in the defect's cell, in our DFT code, with starts or steps proposed by the learned potential PET-MAD (216 atoms): 3,221 s on 32 vCPUs (AMD EPYC).", "r²SCAN+rVV10 relaxations of the defect with the wall at one place, in our DFT code, with starts or steps proposed by the learned potential PET-MAD, 6 runs (215 atoms): 331 to 608 s each on 16 vCPUs (AMD EPYC, Intel Xeon).", "r²SCAN+rVV10 relaxations in our DFT code, where the defect's forms at the wall's places differed, from each other's, 2 runs (215 atoms): 8 to 1,798 s each on 16 vCPUs (Intel Xeon).", "a search by the learned potential PET-MAD for forms of the defect with one anion moved far, and r²SCAN+rVV10 relaxations in our DFT code of any low ones, 6 runs (215 atoms): 200 to 889 s each on 16 vCPUs (AMD EPYC, Intel Xeon).", "r²SCAN+rVV10 elastic bands of one step of the wall, in our DFT code, with starts or steps proposed by the learned potential PET-MAD, 3 runs (215 atoms): 2,776 to 6,820 s each on 16 vCPUs (AMD EPYC).", "r²SCAN relaxation of the unit cell in our DFT code, with starts or steps proposed by the learned potential PET-MAD, and its Berry phases (12 atoms): 61 s on 8 vCPUs (AMD EPYC).", "r²SCAN single points in our DFT code, with a search for lower electronic states, 2 runs (215 to 216 atoms): 948 to 2,253 s each on 16 vCPUs (AMD EPYC).", "PBEsol relaxation of the unit cell in our DFT code, with starts or steps proposed by the learned potential PET-MAD, and its Berry phases (12 atoms): 62 s on 8 vCPUs (AMD EPYC).", "PBEsol single points in our DFT code, with a search for lower electronic states, 2 runs (215 to 216 atoms): 589 to 627 s each on 16 vCPUs (AMD EPYC).", "LDA relaxation of the unit cell in our DFT code, with starts or steps proposed by the learned potential PET-MAD, and its Berry phases (12 atoms): 55 s on 8 vCPUs (AMD EPYC).", "LDA single points in our DFT code, with a search for lower electronic states, 2 runs (215 to 216 atoms): 319 to 409 s each on 16 vCPUs (AMD EPYC, Intel Xeon).", "HSE06 relaxation of the unit cell in our DFT code, with starts or steps proposed by the learned potential PET-MAD (12 atoms): 60 s on 8 vCPUs (AMD EPYC).", "HSE06 single points in our DFT code, with a search for lower electronic states (216 atoms): 140 s on one H100.", "HSE06 single points in our DFT code, with a search for lower electronic states (215 atoms): 21,308 s on 32 vCPUs (Intel Xeon)."]}